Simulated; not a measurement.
{"formula": "MnCoRh4Ga2", "space_group": "P4/mmm", "property": "relaxed structure and formation energy", "method": {"name": "r²SCAN", "program": "dft", "known_error": "On magnetic metals in our tests, it missed measured formation enthalpies by 0.08 eV per atom and volumes by 2% on average. Its competing phases and elements may have used any of our builds. Put on one zero, their energies agreed within 0.13 meV per atom in nine of ten, but about one magnetic run in fifty ended in another state."}, "notes": ["A learned potential took the relaxation's first steps, and DFT finished it. No distortion of lower symmetry was looked for, except any that an order of spins or orbitals brings, so the crystal may be unstable against one.", "The hull is built from a list of measured and predicted phases of these elements, in the same method. Most of those were relaxed by a learned potential and then loosely by DFT, which in a few left the potential's cell as it was.", "In our tests the cohesive energies of 22 transition metals missed by 0.4 eV per atom on average, and a compound carries its elements' errors in proportion.", "The states at the Fermi level are averaged over about 0.1 eV.", "A label such as Ga1 counts that element's sites, in the structure's order.", "Our list of phases has no other structure of this formula, so none was compared.", "r²SCAN puts the magnetic metals Cr, Fe and Co too low in energy beside many of their compounds, so one that has been made can seem unstable, most of all where that element is among its competing phases. In our tests, the formation energies of CoSb, Co₂P, Zr₂Co, HfCo₂, FeGe, FeSi and Cr₃Si lay about 0.1 to 0.2 eV per atom above measured ones, but those of Pt's alloys with Cr or Fe (CrPt₃, FePt, FePt₃ and Fe₃Pt) lay about as far below.", "r²SCAN can give a metal moments that are too large, or that the real one lacks, and can choose the wrong order."], "structure": {"cell": {"a": 4.241, "c": 5.969}, "sites": [["Mn", "1a", 0, 0, 0], ["Co", "1d", 0.5, 0.5, 0.5], ["Rh", "4i", 0, 0.5, 0.255], ["Ga", "1b", 0, 0, 0.5], ["Ga", "1c", 0.5, 0.5, 0]], "relaxed_in": "r²SCAN", "before_relaxation": {"source": "a calculated one from the Open Quantum Materials Database", "space_group": "P4/mmm", "cell": {"a": 4.264, "c": 6.027}, "sites": [["Mn", "1a", 0, 0, 0], ["Co", "1d", 0.5, 0.5, 0.5], ["Rh", "4i", 0, 0.5, 0.2542], ["Ga", "1b", 0, 0, 0.5], ["Ga", "1c", 0.5, 0.5, 0]]}}, "values": {"formation_energy_eV_per_atom": -0.544, "energy_above_hull_meV_per_atom": 10, "cohesive_energy_eV_per_atom": 4.97, "band_gap_eV": 0.0, "states_at_fermi_level_per_eV_per_atom": 0.26, "unenhanced_sommerfeld_coefficient_mJ_per_K2_per_mol_of_atoms": 0.62, "density_g_per_cm3": 10.28, "volume_Å3_per_atom": 13.42, "magnetic_order": "ferromagnetic", "kind_of_order_is_decided_in_this_method": true, "net_moment_μB_per_formula_unit": 7.96, "dimensions_of_bonding": 3, "is_polar": false, "nearest_neighbours_Å": {"Co–Rh": 2.58, "Rh–Ga": 2.58, "Mn–Rh": 2.61}, "neighbours": {"Mn": "8 Rh at 2.61 Å and 6 Ga (2 at 2.98 and 4 at 3.00 Å)", "Co": "8 Rh at 2.58 Å and 6 Ga (2 at 2.98 and 4 at 3.00 Å)", "Rh": "2 Co at 2.58 Å, 4 Ga (2 at 2.58 and 2 at 2.61 Å), 2 Mn at 2.61 Å and 6 Rh (1 at 2.92, 4 at 3.00 and 1 at 3.04 Å)", "Ga1": "8 Rh at 2.58 Å, 2 Mn at 2.98 Å and 4 Co at 3.00 Å", "Ga2": "8 Rh at 2.61 Å, 2 Co at 2.98 Å and 4 Mn at 3.00 Å"}, "lowest_mixture_of_other_formulas": [{"formula": "MnRh3Ga2", "space_group": "P-3m1", "share_of_atoms": 0.75, "formation_energy_eV_per_atom": -0.729, "structure_is_by_analogy": true}, {"formula": "Co7Rh6", "space_group": "R-3m", "share_of_atoms": 0.232, "formation_energy_eV_per_atom": -0.029, "structure_is_from": "our own calculations"}, {"formula": "Rh", "share_of_atoms": 0.018}], "energy_above_that_mixture_meV_per_atom": 10}, "notes_on_the_results": {"notes": ["The formation energy is relative to antiferromagnetic δ-Mn (lower in r²SCAN than its usual form), ferromagnetic fcc Co (lower in r²SCAN than its usual form), fcc Rh and α-Ga.", "Its electrons could fill whole bands, but these overlap the next by at least 1.52 eV."]}, "run_times": {"relaxation_and_ground_state": ["The learned potential PET-OMat, first guess at the structure, which DFT may not use (8 atoms): 11 s on 4 vCPUs (AMD EPYC).", "r²SCAN single point, 11 runs (spin-polarised): from 10 s (8 atoms, 96 k-points) to 48 s (16 atoms, 196 k-points, light settings) on 4 vCPUs (AMD EPYC), summing to 4.4 min.", "r²SCAN single point, 6 runs (spin-polarised): from 15 s (16 atoms, 250 k-points, light settings) to 96 s (32 atoms, 216 k-points, light settings) on 16 vCPUs (AMD EPYC), summing to 3.3 min.", "r²SCAN relaxation, 2 runs (spin-polarised): 16 s (8 atoms, 392 k-points, 5 steps) and 18 s (16 atoms, 196 k-points, 4 steps) on 16 vCPUs (AMD EPYC).", "r²SCAN single point with band energies (8 atoms, 810 k-points, bands at 207 k-points, spin-polarised): 17 s on 16 vCPUs (AMD EPYC).", "Together these used 85 vCPU-minutes."]}}